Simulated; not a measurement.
{"film": "amorphous WO₃", "guest": "Mn", "charge": "+2", "method": "Plane-wave PAW DFT in our DFT code, at Γ, in fixed periodic cells with one added atom of the guest. Many starts were proposed by a learned potential, and r²SCAN found every structure here, with a cutoff of 330 eV, coarse grids and a held total spin. Energies are single points at those structures, with a free spin and the program's search for lower electronic states, in r²SCAN, r²SCAN+rVV10 and PBEsol at 570 eV, and in HSE06 and DD-PBE0 at 510 eV. (The cutoffs are smooth, and the program's warnings quote their upper ends, 10% higher.) Another method may prefer another site, spin or path than r²SCAN's. DD-PBE0 is PBE0 with 1/ε∞ of exact exchange, here 0.29. A full shell with a wide gap was tested for a magnetic state only in r²SCAN. There is no spin–orbit coupling, and no thermal or zero-point term. A cell's highest filled and lowest empty Kohn–Sham levels are given where they lie at the guest, shifted for its images, which can put them outside the gap.", "cells": "The film is modelled by 6 periodic cells, with no surface, which were chosen from 7 for a low energy and a wide gap. First the learned potential PET-MAD-S 1.6 quenched them from the melt at a median rate of about 70 K/ps, with springs to keep hot anions from pairing. r²SCAN, in an earlier build of our DFT code, then aged each by keeping whichever of over 100 local disturbances lowered it, and r²SCAN+rVV10 relaxed it to zero stress. The cells that are wide enough to use are open ones, with large voids and many terminal O. This record uses 2 of them.", "check_against_measurements": "This film and charge haven't been checked. In the method's main check, which it missed, singly charged ions' barriers in SiO₂ and As₂Se₃ were about a quarter too low. Six looser comparisons were from 56% too low to 31% too high, and four disputed or doubtful measurements were missed by factors of 2 to 9.", "known_errors": "Cells' barriers scatter by a median 21% of their mean. A missed chain leaves a barrier too high, and a missed site too low. Searched twice as hard from another seed, 11 barriers under 2.8 eV moved by a mean of 7% (37% at worst). Higher ones are usually too high: 11 moved by a mean of 12% (39% at worst), mostly downwards. The RPA, at r²SCAN's structures, differed from 113 full shells' barriers by a mean of 4%, and VASP's r²SCAN from 14 barriers by 1%. In cells four times as large, 9 barriers at charge +1 moved by a mean of 1.4%, and 3 other saddles weren't found again. Real films have rarer and deeper traps, and other defects, than a few small cells do.", "film_alone": {"atoms_in_a_cell": {"O": 81, "W": 27}, "density_g_per_cm3": 5.0, "gap_at_Γ_eV": {"r²SCAN": 2.71, "r²SCAN+rVV10": 2.71, "PBEsol": 2.35, "HSE06": 3.7, "DD-PBE0": 4.81}}, "definitions": "A cell's barrier is the highest top on the lowest chain of hops found that takes the guest from its lowest site to a site at least 10 Å away, and counts from the lowest site. The search, in r²SCAN, pulled the guest from the low sites in many directions, ran elastic bands between some of them, converged the saddles that mattered, and relaxed to both sides of each. The other methods were run only at the first site and r²SCAN's one or two highest tops, so they can miss their own highest. It's that atom's own barrier, with no field and no other defect. The charge is the whole cell's, and the barrier has no correction for its images. The film's strain energy is that of its atoms as they stand, with the guest taken away, over the untouched film. Its lasting change compares the last site with the first, each emptied and relaxed. Two of the film's atoms count as bonded up to 0.33 Å over their covalent radii's sum, unless both are Si, Ge, B or P and they share two or more N, O or C neighbours. A bond is listed as broken or made only if their distance also changes by over 0.5 Å, and a metal's contacts with metals, Si or Ge aren't listed.", "this_charge's_mean_energy_over_the_stablest_at_mid-gap_eV": {"HSE06": 0.0}, "methods_spread_percent_of_r²SCAN's": 4, "methods_agree_on_the_cells'_order": true, "rates": {"about": "log₁₀ of the rate a second of such a move, from each method's mean barrier, with an assumed prefactor of 10¹³ a second, no field, and the film and the charge unchanged. An error of 0.2 eV is 1.5 powers of ten at 400 °C.", "100 °C": {"r²SCAN": -14.4, "r²SCAN+rVV10": -14.0, "PBEsol": -14.1, "HSE06": -13.6, "DD-PBE0": -13.3, "r²SCAN's_slowest_and_fastest_cells": [-17.1, -11.9]}, "400 °C": {"r²SCAN": -2.2, "r²SCAN+rVV10": -2.0, "PBEsol": -2.0, "HSE06": -1.7, "DD-PBE0": -1.6, "r²SCAN's_slowest_and_fastest_cells": [-3.7, -0.8]}}, "by_cell": {"cell 1": {"search": "101 pulls and 3 bands met 66 sites and 9 converged saddles, in 4,828 force calls, of which the last 3,865 gained little or nothing.", "r²SCAN": {"lowest_site": {"film's_bonds_changed": "none", "neighbours_Å": "O 2.05, O 2.08, O 2.08, O 2.09", "guest's_Bader_charge_e": 1.63, "cell's_moment_μB": 5.0, "guest's_Hirshfeld_moment_μB": 4.61, "highest_filled_level": {"over_the_film's_valence_edge_eV": 0.58, "share_on_the_guest": 0.64}, "film's_strain_energy_eV": 1.48, "atoms_within_3.6_Å_of_the_guest_xyz": "O -1.33 -0.76 1.37; O 0.39 1.49 1.40; O -0.67 1.52 -1.26; O 0.69 -1.79 -0.82; W -0.85 2.18 2.45"}, "highest_top": {"distance_from_the_lowest_site_Å": 7.3, "film's_bonds_changed_since_then": {"made": {"W–O": 1}}, "neighbours_Å": "O 1.92, O 1.95, O 2.33, O 2.58", "guest's_Bader_charge_e": 1.57, "cell's_moment_μB": 5.0, "guest's_Hirshfeld_moment_μB": 4.64, "highest_filled_level": {"over_the_film's_valence_edge_eV": 0.4, "share_on_the_guest": 0.55}, "film's_strain_energy_eV": 2.03, "atoms_within_3.6_Å_of_the_guest_xyz": "O -1.02 0.03 -1.63; O 0.87 -0.18 1.73; O 2.27 0.38 -0.39; O -2.09 1.49 0.30; W 2.55 0.37 1.58; W -2.28 1.25 -1.88; O 2.35 2.30 1.04; O -1.10 1.92 2.80"}, "hops": [{"top_eV": 0.76, "neighbours_at_the_top_Å": "O 1.93, O 1.98, O 2.02", "next_site_eV": 0.32, "neighbours_there_Å": "O 2.00, O 2.04, O 2.06, O 2.08", "guest_moves_Å": 2.6, "film's_largest_move_Å": 0.9, "lesser_sites_passed": 1}, {"top_eV": 1.16, "neighbours_at_the_top_Å": "O 1.94, O 1.96, O 2.18, O 2.43, O 2.43", "next_site_eV": 0.94, "neighbours_there_Å": "O 1.93, O 1.94, O 2.04, O 2.27", "guest_moves_Å": 2.0, "film's_largest_move_Å": 0.9}, {"top_eV": 1.84, "neighbours_at_the_top_Å": "O 1.92, O 1.95, O 2.33, O 2.58", "next_site_eV": 0.68, "neighbours_there_Å": "O 1.99, O 2.02, O 2.07, O 2.38", "guest_moves_Å": 6.0, "film's_largest_move_Å": 0.9, "lesser_sites_passed": 2}, {"top_eV": 0.99, "neighbours_at_the_top_Å": "O 2.05, O 2.06, O 2.14, O 2.57", "next_site_eV": 0.77, "neighbours_there_Å": "O 2.03, O 2.05, O 2.06, O 2.15", "guest_moves_Å": 1.8, "film's_largest_move_Å": 1.0}], "film's_bonds_changed_at_the_end": "none", "lasting_change_in_the_film_eV": 0.0}}, "cell 2": {"search": "11 paths that a learned potential proposed, 304 pulls and 9 bands met 188 sites and 62 converged saddles, in 18,041 force calls, of which the last 2,618 gained little or nothing.", "r²SCAN": {"lowest_site": {"film's_bonds_changed": {"broken": {"W–O": 5}, "made": {"W–O": 3}}, "neighbours_Å": "O 1.95, O 1.96, O 2.04, O 2.07", "guest's_Bader_charge_e": 1.62, "cell's_moment_μB": 5.0, "guest's_Hirshfeld_moment_μB": 4.49, "highest_filled_level": {"over_the_film's_valence_edge_eV": 1.17, "share_on_the_guest": 0.61}, "film's_strain_energy_eV": 1.43, "atoms_within_3.6_Å_of_the_guest_xyz": "O 1.87 -0.44 -0.27; O -1.63 1.09 -0.06; O -0.53 -0.91 1.75; O -0.43 -1.31 -1.54; W -1.95 -2.16 -1.61; O -3.09 -0.80 -0.95; W -3.32 0.81 0.43; O 2.54 0.83 2.26; O -2.01 -2.89 0.17; W 3.24 -1.50 0.04"}, "highest_top": {"distance_from_the_lowest_site_Å": 4.8, "film's_bonds_changed_since_then": {"broken": {"W–O": 1}, "made": {"W–O": 2}}, "neighbours_Å": "O 1.91, O 1.93, O 2.13", "guest's_Bader_charge_e": 1.56, "cell's_moment_μB": 5.0, "guest's_Hirshfeld_moment_μB": 4.56, "highest_filled_level": {"over_the_film's_valence_edge_eV": 0.45, "share_on_the_guest": 0.61}, "film's_strain_energy_eV": 1.85, "atoms_within_3.6_Å_of_the_guest_xyz": "O 0.14 1.45 -1.24; O 0.61 0.75 1.67; O -0.17 -1.92 0.91; O -2.06 -0.07 1.74; O 0.66 -2.31 -1.56; W -1.26 -1.45 2.31; O -0.40 -0.11 -3.22; W -0.24 1.85 -2.95; W 1.71 1.89 2.51"}, "hops": [{"top_eV": 1.05, "neighbours_at_the_top_Å": "O 1.92, O 1.93", "next_site_eV": 0.69, "neighbours_there_Å": "O 2.06, O 2.09, O 2.14, O 2.16", "guest_moves_Å": 2.0, "film's_largest_move_Å": 2.4, "lesser_sites_passed": 3}, {"top_eV": 1.09, "neighbours_at_the_top_Å": "O 1.96, O 1.97, O 2.11, O 2.58", "next_site_eV": 0.59, "neighbours_there_Å": "O 2.00, O 2.00, O 2.01, O 2.02", "guest_moves_Å": 2.4, "film's_largest_move_Å": 1.9, "lesser_sites_passed": 2}, {"neighbours_at_the_top_Å": "O 1.91, O 1.93, O 2.13", "next_site_eV": 0.86, "neighbours_there_Å": "O 2.04, O 2.05, O 2.07, O 2.10", "guest_moves_Å": 5.2, "film's_largest_move_Å": 3.1, "lesser_sites_passed": 1}, {"top_eV": 1.65, "top_is": "the highest point of a pull or a band, as no saddle converged", "neighbours_at_the_top_Å": "O 1.95, O 2.06, O 2.31", "next_site_eV": 0.75, "neighbours_there_Å": "O 1.96, O 1.97, O 2.06, O 2.12", "guest_moves_Å": 0.7, "film's_largest_move_Å": 2.9}, {"top_eV": 1.07, "neighbours_at_the_top_Å": "O 1.92, O 1.92, O 1.96", "next_site_eV": 0.96, "neighbours_there_Å": "O 2.02, O 2.03, O 2.07, O 2.21", "guest_moves_Å": 2.4, "film's_largest_move_Å": 1.4}], "film's_bonds_changed_at_the_end": "none", "lasting_change_in_the_film_eV": -0.61}}}, "run_times": ["further relaxations at one charge, in r²SCAN at the searches' cutoff, in our DFT code, 2 runs (109 atoms): 248 to 298 s each on one H100.", "a stretch of the search for hops, in r²SCAN at the searches' cutoff, in our DFT code, 4 runs (109 atoms): 683 to 1,485 s each on one H100.", "bands that could complete a lower chain, in r²SCAN at the searches' cutoff, in our DFT code, 3 runs (109 atoms): 24 to 56 s each on one H100.", "relaxations of the film with the guest taken out, in r²SCAN at the searches' cutoff, in our DFT code, 4 runs (108 atoms): 387 to 652 s each on 4 vCPUs (AMD EPYC 9755, Intel Xeon).", "single points in r²SCAN, with the search for lower states, in our DFT code, 9 runs (108 to 109 atoms): 149 to 1,147 s each on 8 vCPUs (AMD EPYC 9755).", "single points in r²SCAN, then r²SCAN+rVV10, then PBEsol, with the search for lower states, in our DFT code, 4 runs (109 atoms): 345 to 568 s each on 8 vCPUs (AMD EPYC 9755).", "single points in HSE06, then DD-PBE0, with the search for lower states, in our DFT code, 4 runs (109 atoms): 35 to 43 s each on one H100.", "searches for saddles and their ends with a learned potential, and not DFT, 2 runs (109 atoms): 506 to 575 s each on one shared H100.", "saddles from proposed paths, in r²SCAN at the searches' cutoff, in our DFT code (109 atoms): 604 s on one H100."]}